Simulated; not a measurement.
{"material": "amorphous SiO₂/largely crystalline HfO₂ with an oxide layer of 75% Zr and 25% Pm", "family": "dipole layers between amorphous silica and largely crystalline hafnia", "design": {"dopant": "Zr", "codopant": "Pm", "share": 25}, "added_cations_1e14_per_cm2": {"Pm": 1.81, "Zr": 5.44}, "method": "Learned potentials made this structure. NEP89 quenched the two films, and PET-MAD relaxed them, and then, with every mass set to 25 u, melted the middle of the stack at 5000 K, held it at 3200 K for 4.5 ps, cooled it to 1400 K in 9 ps and then to 100 K, and relaxed it. r²SCAN in our DFT code at 500 eV (PAW, Γ point, dipole correction) then relaxed it for up to 12 steps, towards 0.12 eV/Å. Atoms tagged 0 stayed where the potentials put them, and those tagged 2 moved as one body. The undoped stacks' and crystalline oxides' values were calculated beforehand in our DFT code, with the same PAW files. A threshold shift is the vacuum step of a blank, which is the same stack with a layer of HfO₂, less this stack's. The learned potential is poor for open 4f shells, so it melted La in place of Pm, and only the DFT relaxation tells the two apart. There Pm is trivalent, with its 4f electrons held in the core, so their levels are left out of the gap.", "check_against_measurements": "This method missed its check: for six elements, differences between mean shifts were 0.32 V off, where 0.25 was allowed and predicting no change gives 0.44. That supports a large change's direction, and not its size. The other quantities are unchecked. No measured shift was compared for Pm. No measured shift was compared for Zr.", "limits": "There is no silicon channel, gate metal or fixed charge, and the layer was put at the interface by hand. The potentials have no explicit long-range electrostatics. PET-MAD's energies favour large dipoles more than r²SCAN's do, so it probably exaggerates differences between layers. The slab's free faces can set its gap. The melt's height is fixed by an assumed volume for each oxide, which the added thickness mostly repeats.", "note": "This is one small glass. Its step scatters from glass to glass by 0.6 to 1.2 V, depending on the layer, so only the mean of many is a prediction. A state's shares are as our DFT code divides it among the atoms, and another division would give other shares.", "caution": "Some of these results are doubtful; see the notes after them.", "zero_of_the_shifts": "The blank only adds HfO₂ to HfO₂, which should shift nothing, yet its vacuum step lies 0.26 ± 0.05 V from that of the stack with no layer, for an unknown cause. So the zero of these shifts is unsure by about that much, and those from the blank were mostly more negative than the measured ones. This layer's mean shift is negative from the blank and positive from the stack with no layer, so the calculation doesn't show which way it moves a threshold.", "threshold_shift_of_all_cells_V": {"mean": -0.224, "standard_error": 0.069, "cells": 126, "mean_from_the_stack_with_no_layer": 0.037}, "r2SCAN": {"vacuum_step_hafnia_less_silica_eV": -1.651, "slab_gap_eV": 3.835, "highest_filled_state_shares": {"Si": 0.03, "O": 0.96, "Hf": 0.0, "Zr": 0.01, "Pm": 0.0}, "lowest_empty_state_shares": {"Si": 0.0, "O": 0.39, "Hf": 0.6, "Zr": 0.0, "Pm": 0.0}, "threshold_shift_V": 0.123, "largest_force_left_eV_per_angstrom": 0.104, "dopants": {"Pm": {"effective_coordination_number": 5.55, "oxygen_bond_angstrom": 2.393, "share_of_its_oxygens_on_Si": 0.3, "share_of_its_oxygens_on_Hf": 0.5}, "Zr": {"effective_coordination_number": 5.11, "oxygen_bond_angstrom": 2.065, "share_of_its_oxygens_on_Si": 0.38, "share_of_its_oxygens_on_Hf": 0.5}}, "Si_O_Si_bridges": 42, "oxygens_on_one_Si": 12, "O_O_bonds": 0}, "structure_from_the_learned_potentials": {"cell_angstrom": [10.5, 10.5, 29.0], "elements": "Si O O O O O O O O O Si O Si O O Si Si Si O O O O Si O O O O O Si O O Si O O O Si Si O O O O O O O O Si O Si O O Si Si Si O Si Si Si Si O O Si O O Si O O O Si O O Si O O O Hf Hf Hf O O Hf Hf O O O O Hf O O O Hf O O Hf O O O Hf O O Hf Hf Hf O Hf O O O O Hf O Hf O O O Hf Hf O O O O Hf O Hf O Hf O O O O Hf O O O O O O O Hf O O O O Hf Hf O O O O Zr O Zr Pm Pm O O O O O Zr O Zr O O O O Zr Zr", "tags": "10111111100010110000100100100100111111000100100010111111100011001100011121121111111122221112121212122121122122222111212221212212122211211121122211111111111111111111111", "positions_angstrom": [[6.21, 3.826, 11.561], [1.604, 3.578, 8.456], [10.112, 3.788, 10.305], [8.368, 2.987, 14.333], [9.482, 8.065, 13.85], [8.15, 9.742, 9.712], [7.65, 3.193, 11.121], [5.737, 4.785, 10.32], [5.623, 9.011, 10.253], [5.848, 6.997, 8.818], [1.526, 3.075, 6.922], [8.261, 9.441, 5.191], [9.071, 2.601, 10.645], [1.726, 1.472, 6.857], [8.502, 6.836, 9.46], [10.045, 7.038, 9.916], [8.939, 3.014, 5.838], [4.393, 4.19, 6.864], [9.164, 0.213, 7.314], [5.529, 4.785, 5.806], [4.216, 0.588, 10.527], [5.599, 0.946, 6.02], [9.341, 0.075, 5.697], [9.808, 1.624, 11.71], [7.541, 5.536, 7.376], [2.897, 3.779, 6.259], [4.431, 2.284, 16.973], [0.413, 10.182, 5.435], [8.28, 0.438, 8.635], [2.077, 7.08, 12.364], [4.138, 5.215, 8.097], [7.196, 8.347, 5.824], [0.482, 5.924, 9.196], [7.672, 8.465, 11.926], [1.071, 0.338, 10.089], [0.807, 0.953, 11.581], [1.421, 9.447, 9.301], [4.68, 0.507, 13.241], [1.435, 9.415, 7.675], [3.192, 10.084, 5.787], [8.231, 4.339, 5.134], [1.976, 4.72, 10.931], [5.116, 2.912, 7.56], [6.744, 0.899, 8.35], [8.158, 6.022, 12.962], [7.1, 5.345, 5.816], [7.702, 2.66, 6.861], [7.386, 6.855, 8.32], [2.911, 9.003, 9.763], [7.171, 6.848, 5.136], [0.938, 4.444, 9.678], [4.889, 5.828, 9.403], [5.15, 1.01, 11.783], [8.963, 1.736, 9.299], [4.332, 9.762, 9.599], [8.772, 7.422, 12.544], [7.04, 9.512, 10.882], [1.708, 10.411, 6.418], [7.702, 8.119, 7.353], [9.097, 1.572, 5.046], [8.146, 1.754, 15.308], [5.053, 2.64, 11.714], [4.488, 10.1, 8.016], [6.295, 1.896, 7.158], [0.211, 8.449, 9.595], [1.866, 2.1, 12.026], [5.653, 8.899, 5.841], [4.717, 10.113, 6.407], [10.487, 3.394, 6.348], [9.962, 6.998, 11.52], [2.895, 6.024, 11.516], [3.761, 6.562, 10.278], [4.705, 5.955, 23.954], [8.471, 2.24, 16.866], [9.764, 5.594, 17.407], [6.144, 9.458, 22.427], [10.458, 2.105, 17.693], [6.526, 4.214, 16.333], [6.314, 9.297, 20.252], [2.012, 0.538, 19.765], [0.163, 7.815, 19.633], [1.819, 3.002, 17.882], [1.285, 5.397, 17.324], [6.474, 5.87, 20.342], [2.264, 5.957, 23.903], [0.894, 2.457, 22.422], [9.956, 9.457, 23.954], [5.029, 0.708, 22.136], [1.03, 6.05, 20.253], [8.033, 4.542, 19.895], [1.154, 0.389, 17.945], [10.278, 7.707, 22.139], [7.96, 0.314, 19.848], [5.03, 7.706, 22.141], [4.089, 5.307, 16.556], [10.28, 4.208, 22.138], [6.015, 6.126, 17.02], [2.264, 2.458, 23.895], [3.352, 4.998, 19.117], [8.81, 4.206, 23.531], [6.147, 2.457, 22.432], [1.665, 4.247, 19.591], [9.956, 5.957, 23.954], [7.469, 7.543, 19.73], [8.908, 9.062, 19.83], [5.029, 4.206, 22.14], [2.305, 0.705, 21.94], [7.693, 5.615, 18.132], [0.895, 5.958, 22.428], [2.264, 9.461, 23.901], [3.557, 4.205, 23.528], [7.514, 2.46, 23.91], [7.557, 4.203, 21.947], [8.879, 0.337, 14.99], [6.374, 2.496, 17.438], [2.941, 6.535, 17.862], [7.557, 0.712, 21.947], [6.901, 2.963, 19.392], [7.556, 7.707, 21.946], [4.704, 9.456, 23.951], [3.558, 0.705, 23.526], [1.293, 2.379, 20.326], [6.144, 5.956, 22.43], [1.904, 4.466, 14.527], [3.558, 7.705, 23.529], [7.514, 9.46, 23.901], [7.012, 8.179, 17.814], [2.307, 4.209, 21.942], [0.925, 9.54, 20.394], [8.809, 7.706, 23.53], [9.958, 2.456, 23.951], [10.278, 0.706, 22.136], [3.702, 10.313, 19.136], [6.819, 6.756, 15.404], [4.705, 2.454, 23.954], [1.86, 8.133, 18.47], [3.746, 2.738, 14.608], [5.311, 9.44, 18.342], [7.514, 5.958, 23.903], [9.871, 3.979, 18.762], [6.536, 1.392, 15.546], [2.307, 7.707, 21.945], [0.894, 9.457, 22.426], [8.81, 0.706, 23.53], [2.649, 7.604, 16.027], [4.73, 7.426, 18.18], [6.678, 0.507, 18.273], [9.453, 1.278, 19.239], [2.295, 9.426, 16.787], [3.825, 5.156, 12.51], [2.886, 3.72, 16.257], [1.12, 6.863, 14.375], [8.53, 8.544, 15.901], [2.487, 0.327, 15.263], [0.814, 10.347, 12.755], [4.476, 9.817, 16.541], [0.498, 9.189, 15.726], [9.839, 7.531, 17.754], [2.866, 3.522, 13.002], [6.256, 4.353, 13.062], [4.483, 0.91, 15.185], [6.675, 0.445, 11.575], [9.392, 5.652, 15.529], [0.41, 2.05, 15.736], [9.093, 6.378, 20.074], [0.489, 0.373, 14.639], [7.564, 4.874, 14.446]]}, "structure_after_r2SCAN": {"cell_angstrom": [10.5, 10.5, 29.0], "elements": "Si O O O O O O O O O Si O Si O O Si Si Si O O O O Si O O O O O Si O O Si O O O Si Si O O O O O O O O Si O Si O O Si Si Si O Si Si Si Si O O Si O O Si O O O Si O O Si O O O Hf Hf Hf O O Hf Hf O O O O Hf O O O Hf O O Hf O O O Hf O O Hf Hf Hf O Hf O O O O Hf O Hf O O O Hf Hf O O O O Hf O Hf O Hf O O O O Hf O O O O O O O Hf O O O O Hf Hf O O O O Zr O Zr Pm Pm O O O O O Zr O Zr O O O O Zr Zr", "tags": "10111111100010110000100100100100111111000100100010111111100011001100011121121111111122221112121212122121122122222111212221212212122211211121122211111111111111111111111", "positions_angstrom": [[6.199, 3.8, 11.539], [1.604, 3.578, 8.456], [10.091, 3.814, 10.276], [8.31, 2.739, 14.239], [9.517, 7.894, 13.795], [8.164, 9.732, 9.705], [7.643, 3.186, 11.099], [5.728, 4.766, 10.306], [5.633, 8.986, 10.253], [5.848, 6.997, 8.818], [1.526, 3.075, 6.922], [8.261, 9.441, 5.191], [9.068, 2.612, 10.619], [1.726, 1.472, 6.857], [8.523, 6.832, 9.433], [10.073, 7.022, 9.871], [8.939, 3.014, 5.838], [4.393, 4.19, 6.864], [9.164, 0.213, 7.314], [5.529, 4.785, 5.806], [4.26, 0.588, 10.482], [5.599, 0.946, 6.02], [9.341, 0.075, 5.697], [9.815, 1.638, 11.677], [7.541, 5.536, 7.376], [2.897, 3.779, 6.259], [4.416, 2.129, 16.895], [0.413, 10.182, 5.435], [8.28, 0.438, 8.635], [2.066, 6.975, 12.438], [4.138, 5.215, 8.097], [7.196, 8.347, 5.824], [0.51, 5.922, 9.136], [7.701, 8.351, 11.877], [1.064, 0.364, 10.013], [0.791, 0.934, 11.516], [1.431, 9.447, 9.291], [4.655, 0.403, 13.173], [1.435, 9.415, 7.675], [3.192, 10.084, 5.787], [8.231, 4.339, 5.134], [1.966, 4.695, 10.921], [5.116, 2.912, 7.56], [6.744, 0.899, 8.35], [8.217, 5.86, 12.876], [7.1, 5.345, 5.816], [7.702, 2.66, 6.861], [7.386, 6.855, 8.32], [2.915, 9.002, 9.774], [7.171, 6.848, 5.136], [0.933, 4.448, 9.662], [4.88, 5.828, 9.404], [5.183, 0.956, 11.756], [8.961, 1.743, 9.28], [4.345, 9.742, 9.591], [8.8, 7.284, 12.481], [7.066, 9.454, 10.876], [1.708, 10.411, 6.418], [7.702, 8.119, 7.353], [9.097, 1.572, 5.046], [8.095, 1.502, 15.222], [5.076, 2.588, 11.713], [4.488, 10.1, 8.016], [6.295, 1.896, 7.158], [0.232, 8.445, 9.61], [1.878, 2.041, 11.972], [5.653, 8.899, 5.841], [4.717, 10.113, 6.407], [10.487, 3.394, 6.348], [10.0, 6.892, 11.464], [2.895, 5.981, 11.532], [3.751, 6.547, 10.293], [4.721, 5.724, 23.838], [8.429, 2.003, 16.774], [9.781, 5.391, 17.326], [6.16, 9.227, 22.312], [10.431, 1.869, 17.572], [6.582, 4.05, 16.251], [6.315, 9.059, 20.132], [2.01, 0.315, 19.658], [0.172, 7.599, 19.542], [1.757, 2.797, 17.721], [1.299, 5.216, 17.283], [6.491, 5.657, 20.24], [2.28, 5.726, 23.787], [0.91, 2.226, 22.306], [9.972, 9.225, 23.838], [5.045, 0.476, 22.02], [1.058, 5.826, 20.133], [8.038, 4.33, 19.793], [1.145, 0.168, 17.841], [10.294, 7.476, 22.024], [7.949, 0.081, 19.74], [5.046, 7.474, 22.025], [4.132, 5.162, 16.451], [10.296, 3.976, 22.022], [6.051, 5.966, 16.88], [2.28, 2.226, 23.78], [3.366, 4.703, 18.95], [8.826, 3.974, 23.415], [6.163, 2.225, 22.317], [1.656, 4.024, 19.448], [9.972, 5.725, 23.838], [7.484, 7.32, 19.579], [8.91, 8.838, 19.724], [5.046, 3.974, 22.024], [2.321, 0.473, 21.825], [7.699, 5.47, 18.045], [0.911, 5.726, 22.312], [2.28, 9.229, 23.785], [3.574, 3.973, 23.412], [7.531, 2.228, 23.794], [7.574, 3.971, 21.831], [8.798, 0.048, 14.954], [6.36, 2.315, 17.344], [2.982, 6.348, 17.793], [7.573, 0.481, 21.831], [6.888, 2.772, 19.284], [7.572, 7.475, 21.83], [4.721, 9.224, 23.836], [3.574, 0.474, 23.41], [1.301, 2.158, 20.199], [6.16, 5.724, 22.314], [1.918, 4.386, 14.484], [3.575, 7.474, 23.414], [7.53, 9.229, 23.785], [7.031, 8.02, 17.658], [2.324, 3.977, 21.826], [0.927, 9.32, 20.288], [8.825, 7.475, 23.414], [9.974, 2.224, 23.835], [10.294, 0.475, 22.02], [3.712, 10.12, 19.054], [6.929, 6.589, 15.302], [4.721, 2.223, 23.839], [1.865, 7.927, 18.377], [3.686, 2.582, 14.546], [5.31, 9.256, 18.227], [7.531, 5.726, 23.787], [9.848, 3.754, 18.639], [6.476, 1.198, 15.466], [2.323, 7.475, 21.83], [0.91, 9.226, 22.31], [8.826, 0.475, 23.415], [2.645, 7.374, 15.958], [4.769, 7.228, 18.119], [6.66, 0.318, 18.182], [9.434, 1.046, 19.129], [2.267, 9.21, 16.678], [3.851, 5.079, 12.469], [2.909, 3.582, 16.2], [1.093, 6.651, 14.386], [8.602, 8.295, 15.839], [2.426, 0.119, 15.162], [0.765, 10.261, 12.621], [4.429, 9.629, 16.45], [0.483, 8.928, 15.644], [9.827, 7.33, 17.662], [2.882, 3.449, 12.942], [6.24, 4.311, 13.05], [4.418, 0.747, 15.11], [6.709, 0.379, 11.596], [9.487, 5.469, 15.438], [0.3, 1.783, 15.604], [9.112, 6.148, 19.968], [0.427, 0.123, 14.529], [7.646, 4.684, 14.362]]}, "notes_on_the_results": {"known_limit": "Where our DFT code holds a lanthanide's 4f shell in the core, it uses pslibrary's PAW files with an added f projector. That projector was set by agreement with VASP, so a repeat in VASP isn't wholly independent. "}, "run_times": ["melt and quench of 2 cells with the learned potential PET-MAD, 64 runs (167 atoms): 2,367 to 5,759 s each on 4 vCPUs (AMD EPYC, Intel Xeon).", "r²SCAN relaxation in our DFT code, 127 runs (167 atoms): 127 to 958 s each on 16 vCPUs (AMD EPYC, Intel Xeon).", "HSE06 single point in our DFT code, 4 runs (167 atoms): 510 to 1,216 s each on 16 vCPUs (AMD EPYC, Intel Xeon)."]}